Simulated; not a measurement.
{"formula": "BeSiP2", "space_group": "I-42d", "property": "point defect", "of": {"defect": "Al on Be's site"}, "method": {"name": "HSE06 supercell at one k-point, with the atoms held where r²SCAN left them after a search in PBEsol, and corrected for its size", "program": "VASP 6.6.1, with our DFT code for the band gap and the permittivities, and pydefect 0.10.1 for the correction"}, "notes": ["Charges from +1 to −1 were calculated, in a supercell of 48 atoms whose images lie 9.6 Å apart. There, at one mean-value k-point, away from Γ, VASP relaxed seven defect structures with PBEsol, and then, with r²SCAN, the best at each charge that the defect held. A relaxation stops, often at its first step in the second functional, once it is predicted to gain under 4 meV more in the first or 8 meV in the second, and that gain is counted. One that runs out of steps may have up to 50 meV left. The size correction (after Kumagai and Oba) uses a static permittivity of 9.7 to 10.1 by axis.", "Only the nearest neighbours are listed, so longer bonds may be left out.", "A shallow level's depth isn't the hybrid's own, since the model takes its mass and permittivity from the study in r²SCAN.", "The remaining notes are on the crystal's structure and ground state.", "The gap in r²SCAN is typically 20 to 30% too narrow, by our tests."], "caution": "Some of these results are doubtful; see the notes after them.", "values": {"host_band_gap_eV": 1.87, "stable_charges": [1, 0], "transition_levels": [{"charges": "+1/0", "above_valence_band_eV": 1.83, "below_conduction_band_eV": 0.05, "kind": "shallow donor"}]}, "structure": {"cell": {"a": 5.117, "c": 10.201}, "sites": [["Be", "4a", 0, 0, 0], ["Si", "4b", 0, 0, 0.5], ["P", "8d", 0.2367, 0.25, 0.125]], "relaxed_in": "r²SCAN", "starting_structure": "a calculated one from the Alexandria database"}, "ground_state": {"method": "r²SCAN", "program": "our DFT code", "energy_above_hull_meV_per_atom": 0, "magnetic_order": "none"}, "notes_on_the_results": {"notes": ["VASP then ran HSE06 on two of the defect's structures and on the perfect cell, with the atoms held. Those are the states that were stable in r²SCAN or might become so, and the hybrid hasn't tested any other charge. The valence-band top is the perfect cell's highest level, moved by r²SCAN's step from its k-point to the true top, and the gap of 1.9 eV is HSE06's by our DFT code.", "As the Fermi level rises through the gap, the defect's charge goes from +1 to 0. (+1/0) is shallow: no deeper state of its electron was found, and a hydrogen-like model with a calculated band mass of 0.33 free-electron masses binds it by roughly 0.047 eV. No negative state was found to be stable in the gap.", "Counting from the valence-band top, the study from r²SCAN's energies, in the same gap, has (+1/0) shallow, about 0.047 eV from the conduction-band bottom by a hydrogen-like model.", "At a charge of +1, it has 4 P at 2.32 Å, where Be had 4 P at 2.17 Å.", "In HSE06 some of the charge is in a band at a charge of 0, so that state is left out.", "At a charge of −1 the extra electrons spread widely from each of the search's usual starting structures that settled in PBEsol, whose conduction band lies too low. So two distorted starting structures were relaxed again at a k-point where that band lies 0.09 eV higher. None gave a settled structure with those electrons localised in the gap. A DX centre isn't ruled out.", "These further numbers aren't settled. A state at a charge of 0 isn't counted, since some of the charge is in a band. If it is counted, then by HSE06's own states, at +1 and 0, (+1/0) lies 0.18 eV inside the conduction band. The energy of so spread an electron depends on the cell. At its one k-point, the perfect crystal's lowest empty level lies 0.66 eV above the conduction-band bottom, and the electron gains up to 0.16 eV by exchange with itself."], "on_the_method": {"known_error": "Twenty donors' levels were 0.13 eV from measured ones on average, but the eight deeper than 0.1 eV were 0.3 off and the worst 1.2."}}, "run_times": {"this_property": ["Our DFT code, r²SCAN single point (8 atoms, 75 k-points): 4 s on 4 vCPUs (Intel Xeon 6975P-C).", "Our DFT code, HSE06 single point with band energies (8 atoms, 147 k-points, bands at 2 k-points): 4.2 min on 16 vCPUs (Intel Xeon).", "Our DFT code, r²SCAN single point with band energies (8 atoms, 147 k-points, bands at 4 k-points): 6 s on 4 vCPUs (Intel Xeon).", "Our DFT code, r²SCAN DFPT Γ-point phonons, permittivity and Born charges with their ground state (8 atoms, 200 k-points, 600-point k-mesh for the density and further k-points of its own for the field's response): 17 s on 16 vCPUs (AMD EPYC).", "pydefect, finite-size charge corrections, 7 runs: 2 to 3 s each on 4 vCPUs (AMD EPYC), summing to 18 s.", "Its runs, timed or not, include those on the perfect crystal, and the semilocal search for the defect's structures."]}}